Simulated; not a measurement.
{"material": "amorphous B₆₇Si₂₃La₁₀ oxide", "family": "silicate glasses and oxynitrides", "design": {"base": "B", "second": "Si", "second_percent": 23, "third": "La", "third_percent": 10, "fourth": null, "fourth_percent": 0, "nitrogen": 0}, "nominal_atomic_percent": {"B": 25.62, "La": 3.82, "O": 61.76, "Si": 8.8}, "method": "The learned potential PET-MAD-S 1.6 cooled 6 melts of about 102 atoms (starting temperature 3700 to 4300 K) at 100 to 120 K/ps, with its pressure corrected to DFT's, to 45% of their starting temperature, and then to 300 K in a few ps. r²SCAN+rVV10 then relaxed each glass's atoms and volume at 0 K. Springs kept the hot anions from pairing. So fast a quench leaves more disorder than a real glass has, and the composition may really crystallise or unmix. VASP then calculated the cells in r²SCAN+rVV10 at one k-point, without spin. A cell counts as relaxed if no force is over 0.15 eV/Å. A learned potential proposes how the ions follow a strain or a field, and directions in which it slides are pinned. That can leave one cell's modulus a fifth too high. The moduli are Voigt's averages, an upper bound. Neighbours are counted within 1.32 times the cation's usual distance to its three nearest anions, and their means are over the cations. The mean bond length averages each kind of bond's median. The formation energy is from the elements' crystals and molecules, whose runs had their own cutoff and k-meshes, with no correction. ε∞ and the Born charges are plain r²SCAN's. The spectrum is VASP's r²SCAN+U, with a U of 3 eV on La's 4f shell, in Dudarev's form. It is of independent electrons on a 2×2×2 mesh, with the empty bands raised by HSE06's shift from r²SCAN+U's levels. Tauc's line is fitted where α is 30,000 to 200,000 per cm, and no gap is given where it ends well below the cells' lowest transitions. The index is at 633 nm, from ε∞ in a finite field, with that spectrum's dispersion.", "check_against_measurements": {"summary": "Against measurements on dense films and bulk glasses of oxides and oxynitrides, this method's mean error, and its root-mean-square error in a change, were: density 1% low and 5% (45 cases); Young's modulus 18% low and 21% (29 cases); index 1% high and 3% (34 cases); dielectric constant κ 3% low and 37% (76 cases); Tauc gap 13% low and 23% (31 cases, and 1 with no value). Over amorphous materials of all sorts, they were 1% high and 2% for 50 bond lengths, and 1% high and 13% for 53 coordination numbers. No formation energy or thermal conductivity was compared. Those cases had no U on La, so the Tauc gap and the index with it haven't been compared with measurements.", "properties": {"density": {"bar": "met", "least_change_taken_as_resolved": "12%"}, "Young's modulus": {"bar": "missed, with an error in a change of 21% (23% among films), against a bar of 11% and 64% for predicting no change", "least_change_taken_as_resolved": "26%"}, "refractive index": {"bar": "missed, with an error in a change of 4.1% among films, against a bar of 3.5% and 19% for predicting no change", "least_change_taken_as_resolved": "7%"}, "dielectric constant κ": {"bar": "missed, with an error in a change of 37% (45% among films), against a bar of 15% and 90% for predicting no change", "least_change_taken_as_resolved": "57%"}, "Tauc gap": {"bar": "missed, with an error in a change of 23%, against a bar of 9% and 39% for predicting no change", "least_change_taken_as_resolved": "26%"}, "mean bond length": {"bar": "missed, with an error in a change of 2.7% among films, against a bar of 2% and 22% for predicting no change", "least_change_taken_as_resolved": "4%"}, "mean coordination number": {"bar": "missed, with an error in a change of 13% (15% among films), against a bar of 10% and 69% for predicting no change", "least_change_taken_as_resolved": "17%"}}}, "density_g_per_cm3": {"mean": 2.602, "standard_error": 0.046, "cells": 6}, "youngs_modulus_gpa": {"mean": 40.394, "standard_error": 4.546, "cells": 5}, "refractive_index": {"mean": 1.552, "standard_error": 0.013, "cells": 4}, "static_dielectric_constant": {"mean": 5.465, "standard_error": 0.247, "cells": 4}, "tauc_gap_ev": {"mean": 6.844, "standard_error": 0.074, "cells": 4}, "mean_coordination": {"mean": 3.709, "standard_error": 0.026, "cells": 6}, "mean_bond_length_angstrom": {"mean": 1.667, "standard_error": 0.005, "cells": 6}, "formation_energy_ev_per_atom": {"mean": -2.761, "standard_error": 0.005, "cells": 6}, "reuss_lower_bound_on_youngs_modulus_gpa": 31.915, "neighbours": {"B": {"O": {"number": 3.089, "median_distance_angstrom": 1.374}}, "La": {"O": {"number": 7.217, "median_distance_angstrom": 2.584}}, "O": {"B": {"number": 1.283, "median_distance_angstrom": 1.374}, "La": {"number": 0.439, "median_distance_angstrom": 2.584}, "Si": {"number": 0.574, "median_distance_angstrom": 1.621}}, "Si": {"O": {"number": 4.019, "median_distance_angstrom": 1.621}}}, "spectrum": {"note": "Near and below the gap it includes the defect states that so fast a quench leaves.", "photon_energy_ev": [5.8, 6.3, 6.8, 7.3, 7.8, 8.3, 8.8, 9.3, 9.8], "epsilon_2": [0.0, 0.001, 0.03, 0.104, 0.326, 0.712, 1.159, 1.484, 1.816]}, "notes_on_the_results": {"remarks": ["Cell 2 gave no elastic constants. They came out unstable, which this method's noise can cause.", "HSE06's highest filled and lowest empty levels at Γ, which may be a defect's, lie 6.33, 6.44, 6.37, 6.35 eV apart in the cells. It puts the six levels on each side of the gap 1.22 eV further apart, on average, than r²SCAN+U does.", "Tauc's line is fitted to the cells' mean r²SCAN+U spectrum of independent electrons, raised by that much, where α is 30,000 to 200,000 cm⁻¹. α first reaches 10,000 cm⁻¹ at 7.10 eV and 100,000 cm⁻¹ at 8.05 eV.", "The cells' own indices are 1.570, 1.574, 1.519, 1.544, and those cells' mean density is 2.615 g/cm³."]}, "run_times": ["melt and quench on the learned potential PET-MAD-S 1.6 (with VASP's single points, to correct its pressure), 6 runs (102 atoms): 6,392 to 7,570 s each on 4 vCPUs (AMD EPYC).", "r²SCAN+rVV10 relaxation in VASP, 6 runs (102 atoms): 527 to 1,559 s each on 16 vCPUs (AMD EPYC).", "r²SCAN response to a field in VASP, 4 runs (102 atoms): 1,150 to 2,785 s each on 16 vCPUs (AMD EPYC, Intel Xeon).", "r²SCAN+rVV10 force constants in VASP, 4 runs (102 atoms): 603 to 876 s each on 16 vCPUs (AMD EPYC).", "r²SCAN+rVV10 elastic constants in VASP, 5 runs (102 atoms): 820 to 1,484 s each on 16 vCPUs (AMD EPYC, Intel Xeon).", "HSE06 levels in VASP, 4 runs (102 atoms): 175 to 253 s each on 16 vCPUs (AMD EPYC).", "r²SCAN+rVV10 elastic constants in VASP, with no result: 474 s on 16 vCPUs (AMD EPYC).", "r²SCAN+U levels in VASP, 4 runs (102 atoms): 174 to 227 s each on 4 vCPUs (AMD EPYC, Intel Xeon).", "r²SCAN+U optical spectrum in VASP, 4 runs (102 atoms): 472 to 776 s each on 16 vCPUs (AMD EPYC, Intel Xeon)."]}